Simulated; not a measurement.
{"formula": "Ag4CoF7", "space_group": "P-1", "property": "Bader charges", "method": {"name": "r²SCAN+U (U = 2.3 eV on Co), with Bader's analysis of the density", "program": "our DFT code", "known_error": "In our tests on over 100 crystals, our DFT code's and VASP's mean charges of an element differed by 0.01 e in the median, and by about 0.3 e at most, in perchlorates, where our DFT code's match a calculation with all the electrons."}, "notes": ["Sites are numbered by element in the order of the structure's list, and are given only where an element's atoms differ by 0.05 e or more.", "A Bader charge is not an oxidation state: in a salt it's usually smaller, and in an alloy it also counts how the atoms share the space.", "Our own script averages the atoms' charges, and gives any maximum of the density on a bond between two like atoms of a non-metal or metalloid to those atoms.", "The remaining notes are on the crystal's structure and ground state.", "In our tests on five chlorides and bromides, the gap in r²SCAN with a U was up to 1.5 eV too narrow. We have tested no fluoride, whose gap may be several eV too narrow.", "r²SCAN+U can choose the wrong magnetic order, or give one to a crystal that really has none."], "values": {"mean_charges_e": {"Ag": 0.78, "Co": 1.94, "F": -0.73}, "charges_of_unlike_sites_e": {"F1": -0.76, "F2": -0.72, "F3": -0.71, "F4": -0.73}, "mean_basin_volumes_Å3": {"Ag": 18.2, "Co": 7.2, "F": 12.3}}, "structure": {"cell": {"a": 3.981, "b": 5.311, "c": 8.082, "alpha": 79.2, "beta": 81.53, "gamma": 89.22}, "sites": [["Ag", "2i", 0.2518, 0.811, 0.3981], ["Ag", "2i", 0.4609, 0.4211, 0.184], ["Co", "1a", 0, 0, 0], ["F", "1d", 0.5, 0, 0], ["F", "2i", 0.0294, 0.3376, 0.8629], ["F", "2i", 0.06, 0.8749, 0.7966], ["F", "2i", 0.2948, 0.2732, 0.4725]], "relaxed_in": "r²SCAN+U (U = 2.3 eV on Co)", "starting_structure": "a calculated one from the Alexandria database"}, "ground_state": {"method": "r²SCAN+U", "program": "our DFT code", "energy_above_hull_meV_per_atom": 35, "magnetic_order": "antiferromagnetic"}, "notes_on_the_results": {"notes": ["The remaining notes are on the crystal's structure and ground state.", "The crystal's relaxation began in space group C2/m with 12 atoms in the primitive cell, and didn't keep that symmetry."]}, "run_times": {"this_property": ["Our DFT code, r²SCAN+U single point with Bader charges (24 atoms, 128 k-points, spin-polarised): 85 s on 16 vCPUs (AMD EPYC)."]}}